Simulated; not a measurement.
{"formula": "Cs3(B12H12)Cl", "space_group": "R-3m", "property": "surface energy and band edges", "of": {"face": "(1 0 -1 1)", "termination": "half a plane of Cs2Cl, with H at 0.79 Å beneath it as cut"}, "method": {"name": "r²SCAN on a slab, with HSE06 for the band edges that are marked so", "program": "dft", "known_error": "In our tests on ten faces, ionisation energies were on average 0.4 eV off in HSE06 and 0.8 in r²SCAN, and up to 1.1 and 1.7 too low (MgO), and seven faces' affinities 0.3 and 0.4 eV off on average, and up to 0.9 and 1.2; the surface energy is untested."}, "notes": ["The band edges are the crystal's own, and leave out the face's states in the gap.", "The cut leaves half of one plane on each side, and a face that ends in a whole plane can have very different values.", "The cut breaks 19.5 Cs–H (3.08 to 3.37 Å) and 5.8 Cs–Cl (3.58 Å) bonds per nm², besides 5.8 H–Cl (3.46 Å) contacts, for the two new faces together.", "The slab is bare and stoichiometric. A learned potential (PET-OMat) chose its cut and starting positions, from which r²SCAN relaxed it, with its middle held. A reconstruction may have been missed.", "The remaining notes are on the crystal's structure and ground state.", "The gap in r²SCAN is typically 20 to 30% too narrow, by our tests."], "caution": "Some of these results are doubtful; see the notes after them.", "structure": {"cell": {"a": 10.387, "c": 11.784}, "sites": [["Cs", "9d", 0.5, 0, 0.5], ["B", "18h", 0.0569, 0.9431, 0.3862], ["B", "18h", 0.0922, 0.9078, 0.5271], ["H", "18h", 0.0976, 0.9024, 0.306], ["H", "18h", 0.1575, 0.8425, 0.5473], ["Cl", "3a", 0, 0, 0]], "relaxed_in": "r²SCAN", "starting_structure": "a calculated one from the Materials Project", "slab": {"atoms": 168, "thickness_A": 21.5, "surface_cell": {"a": 9.88, "b": 10.39, "gamma": 90.0}}}, "values": {"surface_energy_J_per_m2": 0.27, "ionisation_energy_eV": 5.81, "electron_affinity_eV": 0.18, "ionisation_energy_hse06_eV": 6.4, "electron_affinity_hse06_eV": 0.02, "filled_surface_states_above_valence_top_eV": 0.16, "tensile_surface_stress_averaged_over_directions_N_per_m": -0.2, "outer_atoms_move_out_from_slab_middle_A": {"Cs": -0.3, "Cl": 0.09}}, "ground_state": {"method": "r²SCAN", "program": "dft", "energy_above_hull_meV_per_atom": 0, "magnetic_order": "none"}, "notes_on_the_results": {"notes": ["Those differ slightly, which adds to the error of any difference between the runs, and can by itself fail a check.", "The slab's lowest empty level lies 0.5 eV below the crystal's conduction band. It isn't counted as a state of the face, since it is bound by under 0.7 eV, if at all, and so probably spreads into the vacuum.", "Another cut of this face gives 0.2 J/m², as the mean of its two sides.", "Another cut of this face, which the learned potential puts about as low or lower, wasn't calculated to the end or failed a check."]}, "run_times": {"this_property": ["The learned potential PET-OMat, first guess at the structure, which DFT may not use (28 atoms): 11 s on 4 vCPUs (AMD EPYC).", "The learned potential PET-OMat, screening and relaxations of candidate slabs, 4 runs: from 2.0 min (at most 128 atoms, 1 face) to 6.2 min (at most 128 atoms, 10 faces) on 16 vCPUs (AMD EPYC), summing to 17 min.", "r²SCAN relaxation in a fixed cell, 8 runs (cell with vacuum): from 30 s (84 atoms, 6 k-points, 5 steps) to 1.9 min (168 atoms, 6 k-points, 4 steps) on 16 vCPUs (Intel Xeon), summing to 8.9 min.", "r²SCAN single point, 16 runs: from 12 s (56 atoms, 24 k-points) to 1.7 min (168 atoms, 6 k-points, cell with vacuum) on 16 vCPUs, summing to 11 min.", "r²SCAN single point, 3 runs (28 atoms): from 8 s (36 k-points) to 25 s (45 k-points) on 4 vCPUs (Intel Xeon), summing to 53 s.", "r²SCAN single point with band energies, 4 runs (cell with vacuum): from 65 s (84 atoms, 9 k-points, bands at 17 k-points) to 5.4 min (168 atoms, 6 k-points, bands at 17 k-points) on 16 vCPUs (Intel Xeon), summing to 13 min.", "r²SCAN single point with band energies (28 atoms, 3×3×3 k-mesh, bands at 1 k-point): 6 s on 4 vCPUs (Intel Xeon).", "HSE06 single point with band energies (28 atoms, 3×3×3 k-mesh, bands at 3 k-points): 39 s on 16 vCPUs (Intel Xeon).", "HSE06 single point, 4 runs (cell with vacuum): from 36 s (56 atoms, 4 k-points) to 2.5 min (112 atoms, 4 k-points) on 16 vCPUs, summing to 6.7 min.", "r²SCAN single point, 2 runs (84 atoms, cell with vacuum): 43 s (9 k-points) and 5.0 min (64 k-points) on 16 vCPUs.", "Together these used 17 vCPU-hours.", "These runs were for 5 cuts of its faces together."]}}